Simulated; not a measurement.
{"material": "amorphous Hf₅₂Ta₄₈ oxide", "family": "optical oxide films and glasses", "design": {"base": "Ta", "second": "Hf", "second_percent": 52, "third": null, "third_percent": 0, "fourth": null, "fourth_percent": 0}, "nominal_atomic_percent": {"Hf": 16.05, "O": 69.14, "Ta": 14.81}, "method": "One cell of this glass, which learned potentials quenched from the melt and DFT then relaxed. One cell's values scatter about the glass's. Springs kept the hot anions from pairing. So fast a quench leaves more disorder than a real glass has, and the composition may really crystallise or unmix. VASP then calculated the cells in r²SCAN+rVV10 at one k-point, without spin. A learned potential proposes how the ions follow a strain or a field, and directions in which it slides are pinned. That can leave one cell's modulus a fifth too high. The moduli are Voigt's averages, an upper bound. Neighbours are counted within 1.32 times the cation's usual distance to its three nearest anions, and their means are over the cations. The mean bond length averages each kind of bond's median. The formation energy is from the elements' crystals and molecules, with no correction. The electrons' responses are plain r²SCAN's. The spectrum is of independent electrons on a finer mesh, with the empty bands raised by HSE06's shift. Tauc's line is fitted where α is 30,000 to 200,000 per cm, and no gap is given where it ends well below the cells' lowest transitions. The index is at 633 nm, from ε∞ in a finite field, with that spectrum's dispersion.", "check_against_measurements": {"summary": "Against measurements on dense films and bulk glasses of oxides and oxynitrides, this method's mean error, and its root-mean-square error in a change, were: density 1% low and 5% (45 cases); Young's modulus 18% low and 21% (29 cases); index 1% high and 3% (34 cases); dielectric constant κ 3% low and 37% (76 cases); Tauc gap 13% low and 23% (31 cases, and 1 with no value). Over amorphous materials of all sorts, they were 1% high and 2% for 50 bond lengths, and 1% high and 13% for 53 coordination numbers. No formation energy or thermal conductivity was compared.", "properties": {"density": {"bar": "met", "least_change_taken_as_resolved": "12%"}, "Young's modulus": {"bar": "missed, with an error in a change of 21% (23% among films), against a bar of 11% and 64% for predicting no change", "least_change_taken_as_resolved": "26%"}, "refractive index": {"bar": "missed, with an error in a change of 4.1% among films, against a bar of 3.5% and 19% for predicting no change", "least_change_taken_as_resolved": "7%"}, "dielectric constant κ": {"bar": "missed, with an error in a change of 37% (45% among films), against a bar of 15% and 90% for predicting no change", "least_change_taken_as_resolved": "57%"}, "Tauc gap": {"bar": "missed, with an error in a change of 23%, against a bar of 9% and 39% for predicting no change", "least_change_taken_as_resolved": "26%"}, "mean bond length": {"bar": "missed, with an error in a change of 2.7% among films, against a bar of 2% and 22% for predicting no change", "least_change_taken_as_resolved": "4%"}, "mean coordination number": {"bar": "missed, with an error in a change of 13% (15% among films), against a bar of 10% and 69% for predicting no change", "least_change_taken_as_resolved": "17%"}}}, "atoms_in_the_cell": {"Hf": 16, "O": 67, "Ta": 14}, "density_g_per_cm3": 8.366, "youngs_modulus_gpa": 116.766, "mean_coordination": 6.1, "mean_bond_length_angstrom": 2.049, "formation_energy_ev_per_atom": -3.394, "static_dielectric_constant": 18.055, "refractive_index": 2.081, "tauc_gap_ev": 4.856, "bulk_modulus_gpa": 88.506, "shear_modulus_gpa": 45.608, "electronic_dielectric_constant": 4.182, "hse06_gap_between_levels_at_gamma_ev": 4.856, "failures": [], "structure_from_the_learned_potential": {"cubic_cell_side_angstrom": 10.864, "positions_angstrom": {"Hf": [[0.832, 1.356, 6.501], [2.771, 10.77, 1.409], [5.287, 4.452, 7.661], [8.891, 5.367, 4.552], [0.743, 7.24, 4.058], [10.71, 3.646, 0.77], [4.458, 9.274, 9.45], [0.88, 9.115, 7.621], [5.204, 1.245, 8.125], [8.913, 1.814, 3.946], [0.932, 3.328, 3.902], [3.723, 9.281, 6.139], [7.617, 10.757, 10.087], [0.092, 10.842, 10.217], [6.063, 3.033, 4.726], [8.841, 6.265, 1.358]], "O": [[1.774, 3.904, 10.532], [7.116, 7.267, 7.732], [3.366, 2.117, 8.447], [6.116, 3.651, 0.864], [4.327, 1.237, 1.623], [4.028, 5.539, 1.073], [2.084, 0.961, 10.65], [5.479, 2.736, 6.649], [5.306, 0.303, 9.886], [3.371, 4.923, 7.612], [3.081, 10.238, 3.384], [10.519, 5.149, 8.745], [7.217, 0.724, 8.121], [8.778, 4.285, 0.382], [6.792, 6.373, 0.636], [9.742, 1.964, 6.966], [1.83, 5.555, 5.024], [10.59, 10.393, 6.472], [7.806, 1.058, 5.477], [4.937, 7.291, 9.472], [7.572, 6.998, 4.963], [10.105, 2.966, 2.585], [8.198, 9.356, 6.363], [0.512, 8.874, 9.638], [2.19, 2.548, 5.337], [1.913, 7.013, 2.378], [9.27, 10.406, 0.421], [5.345, 8.842, 5.024], [1.091, 0.445, 8.381], [10.781, 5.801, 0.531], [5.768, 5.113, 5.777], [8.92, 0.022, 3.139], [10.717, 2.104, 10.353], [10.061, 7.051, 5.391], [7.599, 5.381, 2.799], [6.759, 10.694, 1.191], [10.818, 1.584, 4.618], [9.328, 10.689, 8.858], [1.854, 8.161, 5.753], [5.729, 3.008, 9.123], [6.621, 5.214, 9.074], [6.978, 2.028, 2.993], [0.882, 3.087, 7.777], [0.172, 9.018, 3.548], [1.835, 6.722, 10.313], [8.507, 3.377, 8.596], [9.958, 7.896, 7.959], [3.518, 9.383, 0.28], [8.016, 3.545, 4.759], [5.092, 4.028, 3.315], [10.174, 5.946, 3.102], [2.492, 0.069, 5.899], [2.06, 1.834, 2.863], [7.494, 1.837, 10.737], [4.842, 1.413, 4.501], [8.919, 7.035, 10.189], [5.184, 6.684, 3.265], [8.93, 8.146, 1.933], [4.151, 7.141, 6.339], [1.247, 6.901, 7.873], [0.725, 10.288, 1.299], [4.9, 10.23, 7.445], [8.732, 5.372, 6.736], [2.882, 9.03, 8.062], [6.693, 9.018, 9.77], [10.49, 4.13, 5.408], [1.385, 4.328, 2.134]], "Ta": [[0.004, 6.832, 9.582], [6.794, 7.117, 9.655], [2.163, 5.776, 1.04], [7.364, 3.639, 10.05], [5.678, 7.003, 4.976], [1.811, 2.396, 9.396], [3.075, 1.05, 4.255], [6.131, 1.512, 1.404], [8.649, 7.577, 6.665], [5.699, 5.196, 1.985], [9.914, 9.699, 2.195], [8.687, 0.262, 6.956], [9.874, 3.956, 7.371], [2.468, 6.253, 6.631]]}}, "structure_relaxed_by_dft": {"cubic_cell_side_angstrom": 10.865, "positions_angstrom": {"Hf": [[0.839, 1.368, 6.498], [2.766, 10.736, 1.407], [5.305, 4.476, 7.674], [8.892, 5.372, 4.537], [0.752, 7.238, 4.056], [10.709, 3.646, 0.771], [4.461, 9.277, 9.439], [0.88, 9.127, 7.609], [5.209, 1.255, 8.133], [8.926, 1.811, 3.928], [0.933, 3.34, 3.898], [3.72, 9.306, 6.123], [7.632, 10.753, 10.089], [0.104, 10.844, 10.213], [6.096, 2.971, 4.758], [8.845, 6.259, 1.347]], "O": [[1.774, 3.916, 10.529], [7.127, 7.271, 7.734], [3.355, 2.109, 8.412], [6.131, 3.631, 0.889], [4.32, 1.191, 1.712], [4.026, 5.493, 1.102], [2.11, 0.955, 10.658], [5.557, 2.755, 6.694], [5.296, 0.329, 9.906], [3.382, 4.936, 7.603], [3.044, 10.219, 3.394], [10.512, 5.16, 8.724], [7.217, 0.719, 8.132], [8.783, 4.28, 0.387], [6.78, 6.362, 0.635], [9.737, 1.973, 6.957], [1.834, 5.552, 5.011], [10.586, 10.412, 6.476], [7.786, 1.097, 5.485], [4.933, 7.29, 9.437], [7.573, 7.003, 4.955], [10.091, 2.976, 2.587], [8.2, 9.366, 6.346], [0.505, 8.88, 9.632], [2.185, 2.548, 5.329], [1.917, 7.006, 2.38], [9.282, 10.43, 0.423], [5.344, 8.858, 5.022], [1.092, 0.461, 8.385], [10.785, 5.795, 0.52], [5.763, 5.135, 5.798], [8.91, 0.01, 3.15], [10.735, 2.104, 10.357], [10.07, 7.034, 5.383], [7.602, 5.391, 2.794], [6.772, 10.677, 1.182], [10.819, 1.589, 4.625], [9.34, 10.697, 8.854], [1.847, 8.167, 5.756], [5.711, 3.018, 9.148], [6.636, 5.217, 9.088], [6.975, 1.971, 3.007], [0.865, 3.088, 7.787], [0.164, 9.013, 3.549], [1.835, 6.739, 10.313], [8.497, 3.387, 8.598], [9.963, 7.899, 7.941], [3.528, 9.36, 0.276], [8.027, 3.549, 4.72], [5.142, 4.0, 3.35], [10.172, 5.96, 3.084], [2.463, 0.072, 5.883], [2.03, 1.844, 2.848], [7.5, 1.823, 10.739], [4.831, 1.386, 4.571], [8.916, 7.035, 10.178], [5.175, 6.665, 3.275], [8.936, 8.144, 1.898], [4.14, 7.176, 6.336], [1.259, 6.921, 7.887], [0.732, 10.269, 1.292], [4.891, 10.245, 7.454], [8.716, 5.373, 6.72], [2.878, 9.047, 8.055], [6.679, 9.027, 9.771], [10.49, 4.133, 5.398], [1.375, 4.327, 2.131]], "Ta": [[0.01, 6.843, 9.569], [6.795, 7.122, 9.661], [2.16, 5.769, 1.03], [7.349, 3.626, 10.066], [5.674, 7.013, 4.988], [1.813, 2.396, 9.396], [3.061, 1.052, 4.232], [6.121, 1.49, 1.405], [8.648, 7.578, 6.644], [5.709, 5.187, 2.014], [9.911, 9.697, 2.19], [8.685, 0.27, 6.954], [9.865, 3.955, 7.362], [2.467, 6.258, 6.628]]}}, "run_times": ["melt and quench on the learned potential PET-MAD-S 1.6, 6 runs (97 to 104 atoms): 7,103 to 10,073 s each on 4 vCPUs (AMD EPYC).", "r²SCAN+rVV10 relaxation in VASP, 6 runs (97 to 104 atoms): 441 to 1,561 s each on 16 vCPUs (AMD EPYC, Intel Xeon).", "r²SCAN response to a field in VASP, 4 runs (97 to 104 atoms): 885 to 1,838 s each on 16 vCPUs (AMD EPYC, Intel Xeon).", "r²SCAN+rVV10 force constants in VASP, 4 runs (97 to 104 atoms): 678 to 905 s each on 16 vCPUs (AMD EPYC).", "r²SCAN+rVV10 elastic constants in VASP, 6 runs (97 to 104 atoms): 747 to 1,213 s each on 16 vCPUs (AMD EPYC, Intel Xeon).", "HSE06 levels in VASP, 4 runs (97 to 104 atoms): 190 to 305 s each on 16 vCPUs (Intel Xeon).", "r²SCAN optical spectrum in VASP, 4 runs (97 to 104 atoms): 444 to 623 s each on 16 vCPUs (Intel Xeon)."]}